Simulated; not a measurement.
{"material": "amorphous In₃₈Ga₃₅Sn₂₇ oxide", "nominal_atomic_percent": {"Ga": 13.28, "In": 14.42, "O": 62.05, "Sn": 10.25}, "how_its_cells_were_made": "The learned potential PET-MAD-S 1.6 cooled 6 melts of about 101 atoms (starting temperature 3800 to 4000 K) at 83 to 87 K/ps, with its pressure corrected to DFT's, to 45% of their starting temperature, and then to 300 K in a few ps. VASP, in r²SCAN+rVV10 without spin, then relaxed each glass's atoms and volume at 0 K. Springs kept the hot anions from pairing. So fast a quench leaves more disorder than a real glass has, and the composition may really crystallise or unmix.", "cells": 6, "density": {"method": "The volume that VASP's r²SCAN+rVV10 gave after the learned potential's quench.", "known_error": "It was 4% from the measured density (root mean square) in 45 oxide glasses and dense films.", "g_per_cm3": 6.32}, "thermal_conductivity": {"method": "Calculated by the harmonic theory of Allen and Feldman, in r²SCAN+rVV10 without spin, by our plane-wave PAW DFT code. That relaxed each cell's atoms again at its volume, to 0.003 eV/Å, and found its force constants by perturbation theory, at 500 eV and Γ. They were interpolated to 4×4×4 wavevectors, with the long-ranged forces of the Born charges. A mode's diffusivity sums its couplings to the others by the heat flux, and we gave that sum's delta function a Gaussian's standard deviation of 1 to 1.1 meV, which is four spacings of the lower half of the modes. The modes have Bose–Einstein statistics, and the structure is frozen at every temperature. Anharmonicity, the long free paths of sound waves, any electrons' heat and a film's interfaces are left out.", "known_error": "It usually reads low, and it failed its check on films. For about 55 bulk oxide glasses at room temperature, it gave a median 0.8 of the measured value, and 0.65 to 1.1 for eight in ten. About a quarter of those were measured as diffusivities, which we multiplied by our own heat capacities. For 19 oxide and nitride films the median was 0.8 too, but that range was 0.5 to 1.6, and it predicted the changes between one laboratory's films no better than assuming none. In–Zn and In–Ga–Zn oxides read 0.45 to 0.75, and no oxide of Hf or Zr could be checked. Other temperatures are nearly unchecked, and the cold values can be much lower still, as Si₃N₄'s was at 100 K.", "numerical_tests": "In tests on three to fourteen oxide cells each, other k-points, a higher cutoff or HSE06 moved the value at 300 K by under 2%. Twice the atoms moved Al₂O₃'s by 2%, and SiO₂'s by −1 ± 8%. VASP's force constants, with our own sum, agreed within 3% in two cells.", "cautions": ["Some of these results are doubtful; see the notes after them."], "at_300_k_w_per_m_k": 0.81, "its_standard_error_over_the_cells": 0.01, "by_cell_at_300_k_w_per_m_k": {"1": 0.785, "2": 0.786, "3": 0.815, "4": 0.798, "5": 0.856, "6": 0.818}, "thermal_diffusivity_at_300_k_mm2_per_s": 0.322, "by_temperature_w_per_m_k": {"100 K": 0.448, "150 K": 0.593, "200 K": 0.692, "250 K": 0.761, "300 K": 0.81, "400 K": 0.869, "500 K": 0.901, "600 K": 0.92}, "notes_on_the_results": {"cautions": ["In cell 3, some interpolated modes away from Γ are imaginary, and are left out."]}}, "minimum_thermal_conductivity": {"method": "Cahill and Pohl's formula, for comparison, with the speeds of sound from Voigt's averages of VASP's r²SCAN+rVV10 elastic constants. For those a learned potential proposed how the ions follow a strain.", "known_error": "For about 75 oxides and nitrides, the value at 300 K was a median 1.0 times the measured one, and 0.7 to 1.6 for eight in ten. Such cells' Young's moduli average about a fifth under the measured ones, so the speeds are probably a tenth low.", "longitudinal_and_transverse_speeds_km_per_s": [5.14, 2.58], "at_300_k_w_per_m_k": 0.94, "at_high_temperature_w_per_m_k": 1.1}, "thermodynamics": {"method": "Our harmonic sums over the same r²SCAN+rVV10 modes of our DFT code, at constant volume.", "known_error": "They weren't checked against measurements. They leave out anharmonicity, expansion, the glass transition and the configurational entropy.", "heat_capacity_j_per_g_k": {"100 K": 0.171, "150 K": 0.252, "200 K": 0.316, "250 K": 0.363, "300 K": 0.398, "400 K": 0.442, "500 K": 0.467, "600 K": 0.482}, "vibrational_entropy_at_300_k_j_per_k_and_mole_of_atoms": 20.5, "zero_point_energy_mev_per_atom": 66.5}, "vibrations": {"method": "Our sums over the same harmonic r²SCAN+rVV10 modes and Allen–Feldman diffusivities of our DFT code, with the cells pooled. A participation ratio is 1 where all atoms share a mode's energy equally.", "known_error": "They weren't checked against measurements. In four cells of various glasses, VASP's wavenumbers agreed within about 5 cm⁻¹ (root mean square). So small a cell describes the lowest band poorly, and overstates a localised mode's participation ratio.", "columns": ["per cent of the modes", "their mean diffusivity in mm²/s", "per cent of the conductivity at 300 K", "their mean participation ratio at Γ", "per cent of the infrared intensity at Γ, by the Born charges of every cell"], "by_wavenumber_per_cm": {"0 to 50": [1.7, 0.876, 5.9, 0.17, 0.4], "50 to 100": [7.9, 0.508, 16.2, 0.27, 1.1], "100 to 150": [10.7, 0.437, 18.5, 0.32, 2.2], "150 to 200": [9.8, 0.388, 14.6, 0.38, 4.4], "200 to 250": [9.0, 0.318, 10.6, 0.39, 6.3], "250 to 300": [8.1, 0.248, 7.1, 0.38, 7.0], "300 to 350": [6.5, 0.208, 4.5, 0.32, 8.3], "350 to 400": [5.7, 0.206, 3.7, 0.27, 9.9], "400 to 450": [5.5, 0.225, 3.6, 0.24, 12.7], "450 to 500": [6.1, 0.26, 4.3, 0.25, 12.2], "500 to 550": [6.2, 0.248, 3.8, 0.25, 11.3], "550 to 600": [5.7, 0.234, 3.0, 0.24, 8.5], "600 to 650": [5.3, 0.194, 2.1, 0.2, 5.7], "650 to 700": [4.7, 0.162, 1.4, 0.16, 4.4], "700 to 750": [4.0, 0.108, 0.7, 0.11, 3.2], "750 to 800": [2.1, 0.058, 0.2, 0.05, 1.7], "800 to 850": [0.7, 0.013, 0.0, 0.02, 0.4], "850 to 900": [0.1, 0.007, 0.0, 0.01, 0.2]}}, "dielectric_response": {"method": "Perturbation theory in r²SCAN+rVV10 by our DFT code, on a shifted 2×2×2 mesh, with the ions' part from the harmonic modes at Γ. One soft mode can dominate that part in a cell, so these are medians over every cell.", "known_error": "These weren't themselves checked against measurements. In 356 oxide cells both constants were a median 2% above those of a method in VASP, whose static constant erred by about 25% against measured oxides. That one was 1.6 to 1.8 times too high for five of nine films with much La or Zr, and only 0.4 to 0.6 of the four highest measured constants, those of Nb₂O₅, SrTa₂O₆, LaLuO₃ and a bismuth borate.", "electronic_dielectric_constant": 4.17, "static_dielectric_constant": 15.2, "mean_born_charges_e": {"Ga": 2.99, "In": 3.31, "O": -2.08, "Sn": 4.02}}, "run_times": ["r²SCAN+rVV10 relaxation, perturbation theory with a field and Allen–Feldman sums in our DFT code, 6 runs (100 to 103 atoms): 610 to 778 s each on 16 vCPUs (AMD EPYC, Intel Xeon)."]}